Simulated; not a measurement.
{"fragment": "(CH3)3CNH2", "formula": "C4H11N", "covered_by": "acac*, 3 in the cell, or 1.9 a nm²", "abbreviations": {"acac": "acetylacetonate, C5H7O2"}, "face": "Rh(111)", "about": "Part of a network of reactions for the thermal atomic layer deposition of Rh on itself. The slab was cut from the crystal at rev-vdW-DF2's lattice (a = 3.811 Å), and is 6.6 Å thick, with its lowest 50% of atoms held. In rev-vdW-DF2's tests of this slab with Cl, CO and an adatom, a finer k-mesh than the energies' moved an energy of adsorption by up to 0.01 eV (0.6%), a wider cell (where the site was the same) by 0.04 eV (2.1%), and more held layers by 0.06 eV (3.0%), where the percentages are of those energies' mean size. The clean slab has no moment in rev-vdW-DF2, but r²SCAN+rVV10 has a magnetic state that is 3 meV an atom lower, which isn't used.", "method": "Plane-wave PAW DFT in our DFT code. rev-vdW-DF2 made the structures and vibrations, from starts that learned potentials proposed, and r²SCAN+rVV10, optB88-vdW and RPBE are single points on those structures. optB88-vdW is close kin to rev-vdW-DF2, so their agreement shows little. RPBE has no dispersion, so it binds large fragments too weakly, to the slab and to each other. A star marks what is adsorbed. Energies are electronic, with no zero-point energy unless they say so. PET-MAD ran with D3 dispersion. The slab is Rh100, with its lowest 50 atoms held, in a cell of 1.57 nm² by 25 Å, with a dipole correction. Its k-mesh is 2×2 shifted for structures and 3×3 for energies, which are extrapolated from a Gaussian smearing of 0.2 eV. Each energy had a search for lower electronic states. rev-vdW-DF2's also tested for a magnet, and the other methods have spin only where it found one. In a bond or a structure the slab's atoms are marked (s) and the layer's (l), and z is from the slab's highest atom under the layer alone. Atoms count as bonded within 1.22 times the sum of their covalent radii plus 0.1 Å, and hollows of different stacking aren't told apart. Wavenumbers are with the slab held still, so by the reduced mass the stretch of a bond to one of its atoms is too low, by up to about half where that atom is much the lighter. The layer is held still too, so the stretch of a heavy atom's bond to one of its light atoms can be several times too low. The layer's copies are spectators, and whatever the equation names is added to them. Every structure has that same count, which stay whole on the slab but are arranged anew, and its energy is taken against the layer alone, as its own search arranged it, which needn't be the lowest way. What is added can squeeze the spectators into the rest of a small cell, which can cost more than on a wide face at this coverage. Only a metal atom that is added, bare or in a complex, may bond to spectators, and not if one of its ligands is their like. Any other bond to one counts as another species, and so as another step. Whether such a layer would form, or last at a process's temperature, isn't tested here.", "the_layer_alone_in_rev-vdW-DF2": {"copies_by_their_bonds": {"C to 1 Rh (×3); O to 1 Rh; O to 2 Rh": 3}}, "known_errors": ["Against 9 binding energies of H, O and small molecules on Ru, Rh and Ir, derived from measurements, the mean absolute error was 0.33 eV (29% of the mean size) in rev-vdW-DF2, 0.49 (43%) in r²SCAN+rVV10, 0.33 (29%) in optB88-vdW and 0.29 (25%) in RPBE. In rev-vdW-DF2, all of them were too strong. RPBE's error is mostly that of NH₃ and two alkanes, which it binds too weakly or not at all. In rev-vdW-DF2, 7 differences between them of over 0.2 eV (0.61 on average) were 25% off, and 100% had the right sign. So rev-vdW-DF2 missed our pass mark (0.2 eV and 25%, with differences under 50% off and 85% right in sign). Trends between faces are barely tested. No measured case had a halogen, a precursor or a large ligand, or was on Mo or a compound.", "That check is of clean faces. Among spectators only two values were checked, water's binding among O on Ru and CO's barrier to burning among O on Rh (with 0.44 of a layer, against the measured 0.5), and the mean absolute error was 0.18 eV (20% of the mean size) in rev-vdW-DF2, 0.33 (37%) in r²SCAN+rVV10, 0.18 (21%) in optB88-vdW and 0.27 (30%) in RPBE. These are too few for a pass.", "A lower arrangement may exist. A fragment that is no step's reactant has seldom had such a start.", "Of 161 random states and tops on covered faces, a search twice as long from another seed found one lower by over 0.1 eV for 29 (18%), by 1.12 eV at most, and only a higher one for 25. It found one for 1 of the 2 that had none.", "In 14 random cases with no spin in the narrower cells, VASP's r²SCAN+rVV10 gave the saddles' heights over their two ends within 0.008 eV of this program's on average (1.0% of their mean size), and 0.04 eV at worst."], "search": "The learned potential PET-MAD relaxed 69 starts, and then 64 changes to the lowest. Another learned potential relaxed the lowest again. DFT relaxed 4 of the proposed structures.", "reaction": "(CH3)3CNH2(g) → (CH3)3CNH2*", "its_energy_eV": {"covered": {"rev-vdW-DF2": -1.39, "r²SCAN+rVV10": -1.58, "optB88-vdW": -1.48, "RPBE": 0.14, "range": "1.72 eV, 150% of their mean size (0.19 eV without RPBE)", "signs": "differ, but only by RPBE's"}, "clean": {"rev-vdW-DF2": -1.44, "r²SCAN+rVV10": -1.67, "optB88-vdW": -1.51, "RPBE": -0.32}}, "rise_from_the_clean_face_eV": {"rev-vdW-DF2": 0.05, "r²SCAN+rVV10": 0.08, "optB88-vdW": 0.03, "RPBE": 0.46, "range": "0.43 eV, 277% of their mean size (0.05 eV without RPBE)", "signs": "too near zero to tell"}, "in_rev-vdW-DF2": {"bonded": "N to 1 Rh", "bonded_on_the_clean_face": "N to 1 Rh", "bonds_to_the_slab_Å": {"N14–Rh(s)": [2.15]}, "own_bonds_Å": {"C1–C5": 1.52, "C5–C6": 1.54, "C5–C10": 1.52, "C5–N14": 1.51}, "bader_charge_e": 0.24, "bader_charges_e": {"C1": 0.01, "C5": 0.31, "C6": 0.02, "C10": 0.02, "N14": -0.94}, "work_function_eV": {"the_layer_alone": 4.37, "with_it": 4.08}, "wavenumbers_cm-1": "55 63 76 119 141 201 221 268 277 333 361 404 433 534 628 732 853 900 908 915 979 1001 1101 1122 1161 1236 1300 1335 1338 1368 1386 1399 1408 1429 1442 1450 1570 2813 2819 2931 2968 2979 2996 3012 3020 3025 3259 3316", "to_the_nearest_spectators_Å": ["H15–O(l) 2.15", "H2–O(l) 2.66", "H16–O(l) 2.66"], "structure_Å": "C1 0.00 0.00 3.09; H2 -0.95 0.56 3.14; H3 0.00 -0.57 2.14; H4 0.02 -0.74 3.91; C5 1.22 0.91 3.18; C6 1.22 1.66 4.52; H7 0.31 2.26 4.63; H8 1.27 0.95 5.36; H9 2.09 2.33 4.59; C10 2.51 0.11 3.02; H11 2.49 -0.50 2.09; H12 2.63 -0.59 3.86; H13 3.40 0.75 2.98; N14 1.13 1.96 2.10; H15 1.88 2.66 2.25; H16 0.25 2.49 2.23; Rh(s) 1.17 1.66 -0.03; O(l) 2.86 4.53 1.88; O(l) -3.18 -0.15 1.88; O(l) -1.61 4.26 1.57"}, "notes": ["Some of the clean face's values are from a cell of another width."], "run_times": ["a search for a fragment's layers with the learned potential PET-MAD (226 atoms): 5,466 s on 16 vCPUs (AMD EPYC).", "anneals by molecular dynamics, and relaxations with a learned potential, and not DFT (142 atoms): 129 s on one shared H100.", "relaxations with a learned potential, and not DFT, 2 runs (142 to 158 atoms): 2 s each on one shared H100.", "rev-vdW-DF2 relaxation of a slab in our DFT code, 8 runs (142 to 158 atoms): 173 to 501 s each on 16 vCPUs (AMD EPYC, Intel Xeon).", "a run of our DFT code that needed more memory (142 atoms): 953 s on 16 vCPUs (AMD EPYC).", "rev-vdW-DF2 single point on a slab in our DFT code, with a search for lower electronic states (142 atoms): 484 s on 32 vCPUs (AMD EPYC).", "a search for a fragment's poses with the learned potential PET-MAD (116 atoms): 995 s on 16 vCPUs (Intel Xeon).", "a search for a fragment's poses among spectators with the learned potential PET-MAD (158 atoms): 1,068 s on 16 vCPUs (AMD EPYC).", "rev-vdW-DF2 single point on a slab in our DFT code, with a search for lower electronic states, 3 runs (142 to 158 atoms): 87 to 3,375 s each on 16 vCPUs (AMD EPYC, Intel Xeon).", "r²SCAN+rVV10 single point on a slab in our DFT code, with a search for lower electronic states, 2 runs (142 to 158 atoms): 516 to 734 s each on 16 vCPUs (AMD EPYC).", "optB88-vdW single point on a slab in our DFT code, with a search for lower electronic states, 2 runs (142 to 158 atoms): 153 to 236 s each on 16 vCPUs (AMD EPYC, Intel Xeon).", "RPBE single point on a slab in our DFT code, with a search for lower electronic states, 2 runs (142 to 158 atoms): 98 to 143 s each on 16 vCPUs (AMD EPYC).", "rev-vdW-DF2 force constants of an adsorbate by finite differences in our DFT code, 3 runs (158 atoms): 1,530 to 5,891 s each on 16 vCPUs (AMD EPYC, Intel Xeon)."]}